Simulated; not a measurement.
{"formula": "TiV2O6", "space_group": "C2/m", "property": "effective masses", "method": {"name": "r²SCAN+U without spin–orbit coupling or phonons, as the bare bands' conductivity masses, averaged over each edge's carriers at 300 K", "program": "The DFT code and BoltzTraP2 26.3.1"}, "notes": ["A carrier's mass is the harmonic mean over directions.", "The distance to the next band is the least at one k-point, among the states within 0.1 eV of the edge.", "The moments are held in their order, which a real crystal may have lost at 300 K. Another order, even of nearly the same energy, can halve or double a heavy mass.", "Values are capped at 50 mₑ. A heavier mass is only rough, and the interpolation's noise can make it far too light.", "These masses can depend strongly on the U, and with the same U two codes differed by a quarter in one of our tests. Real carriers in such a crystal may hop as small polarons, which are left out.", "The remaining notes are on the crystal's structure and ground state.", "r²SCAN+U can choose the wrong magnetic order, or give one to a crystal that really has none.", "A U can give moments to a compound with one d electron that really has none, as it does the metal SrVO₃, and VO₂, whose ions really pair."], "caution": "Some of these results are doubtful; see the notes after them.", "values": {"electron_mass_mₑ": 4.5, "electron_masses_by_direction_mₑ": {"along a": 2.8, "along b": 3.9, "normal to the ab plane": 25}, "electron_density_of_states_mass_mₑ": 8.2, "effective_density_of_conduction_states_at_300_K_per_cm3": 5.9e+20, "distance_to_the_next_conduction_band_of_its_spin_eV": 0.0, "hole_mass_mₑ": 6.0, "hole_masses_by_direction_mₑ": {"along b": 2.1, "along a": 30, "normal to the ab plane": "over 50"}, "hole_density_of_states_mass_mₑ": 11, "effective_density_of_valence_states_at_300_K_per_cm3": 9.5e+20, "distance_to_the_next_valence_band_of_its_spin_eV": 0.01}, "structure": {"cell": {"a": 10.1, "b": 3.178, "c": 7.053, "beta": 93.46}, "sites": [["Ti", "2a", 0, 0, 0], ["V", "4i", 0.2683, 0, 0.682], ["O", "4i", 0.1384, 0, 0.819], ["O", "4i", 0.1728, 0, 0.4217], ["O", "4i", 0.4142, 0, 0.8699]], "relaxed_in": "r²SCAN+U (U = 1.4 eV on Ti and 1 eV on V)", "starting_structure": "a calculated one from the Alexandria database"}, "ground_state": {"method": "r²SCAN+U", "program": "dft", "energy_above_hull_meV_per_atom": 91, "magnetic_order": "antiferromagnetic", "kind_of_order_is_decided_in_this_method": false}, "notes_on_the_results": {"notes": ["Holes: 2.15 mₑ along b, 29.7 along a and 1800 normal to the ab plane, with a harmonic mean of 6.02. Their density-of-states mass, with all bands and valleys, is 11.3 mₑ. At the edge's own wavevector, the next band of its spin lies 0.27 eV lower. Among the states within 0.1 eV of the edge, that vertical distance falls to about 0.01 eV.", "The gap of these bands, 0.88 eV, is well under HSE06's, 2.22, but HSE06 can overstate the gaps of such compounds, so either may be the nearer.", "The magnetic cell is twice as large as the crystal's primitive cell. That folds the bands, so the next band can be the same one, brought from another wavevector.", "The remaining notes are on the crystal's structure and ground state.", "The magnetic order is undecided, since the lowest states are too close to rank with confidence.", "The gap depends on the order: in r²SCAN+U and on the same k-points, another state, with a net moment of 2.0 μB per formula unit, has a gap that is 0.22 eV narrower."], "on_the_method": {"known_error": "We have no test on magnets or on bands as narrow as its electrons' and holes', whose masses depend strongly on the functional and the U, and whose real carriers often hop as small polarons."}}, "run_times": {"this_property": ["r²SCAN+U single point with band energies, 6 runs (18 atoms, 192 k-points, spin-polarised): from 13 s (bands at 1 k-point) to 55 s (bands at 320 k-points) on 16 vCPUs (AMD EPYC), summing to 3.3 min.", "BoltzTraP2, band interpolation and Boltzmann transport (18 atoms, 10 bands, 568 irreducible k-points): 7 s on 4 vCPUs (AMD EPYC).", "Together these used 53 vCPU-minutes."]}}